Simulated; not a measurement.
{"formula": "AlSiSe", "space_group": "R-3m", "property": "electric field gradients and quadrupole couplings", "method": {"name": "r²SCAN+rVV10", "program": "dft", "known_error": "In our tests on 74 crystals, 83 quadrupole couplings of various elements lay typically 10% from the measured ones, and within 25% four times in five, though small ones can be far off."}, "notes": ["The gradients are for atoms at rest. Vzz is the tensor's principal value of largest size. A coupling is the size of eQVzz/h, for the isotope's tabulated quadrupole moment Q (Stone, IAEA, INDC(NDS)-0833, 2021).", "The remaining notes are on the crystal's structure and ground state.", "The gap in r²SCAN+rVV10 is typically 20 to 30% too narrow, by our tests."], "values": {"sites": {"Al": {"Vzz_1e21_V_per_m2": -3.3, "asymmetry": 0.0, "Vzz_axis": "along c (towards a neighbouring Si)", "isotope": "27Al", "quadrupole_coupling_size_MHz": 11.7, "highest_NQR_line_MHz": 3.51}, "Si": {"Vzz_1e21_V_per_m2": -0.98, "asymmetry": 0.0}, "Se": {"Vzz_1e21_V_per_m2": -11.0, "asymmetry": 0.0}}}, "structure": {"cell": {"a": 3.802, "c": 33.659}, "sites": [["Al", "6c", 0, 0, 0.2508], ["Si", "6c", 0, 0, 0.1787], ["Se", "6c", 0, 0, 0.3831]], "relaxed_in": "r²SCAN+rVV10", "starting_structure": "a calculated one, made by putting other elements into a structure from the Materials Project or the Crystallography Open Database and relaxing it with the learned potential PET-OMat"}, "ground_state": {"method": "r²SCAN+rVV10", "program": "dft", "energy_above_hull_meV_per_atom": 0, "magnetic_order": "none"}, "notes_on_the_results": {"notes": ["By Löwdin's projections, Al's p orbital along the axis of Vzz holds 0.67 electrons, and the two across it 0.50 each on average. These counts move charge from anions to cations, so they compare only between sites with like neighbours, and to about 0.03 electron. In our tests an imbalance of under 0.2 electron followed the gradient poorly."]}, "run_times": {"this_property": ["r²SCAN+rVV10 single point with electric field gradients (6 atoms, 338 k-points): 8 s on 4 vCPUs (AMD EPYC).", "r²SCAN+rVV10 single point (6 atoms, 338 k-points): 10 s on 4 vCPUs (AMD EPYC).", "Together these used 72 vCPU-seconds."]}}